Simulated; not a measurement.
{"formula": "Lu(SeO3)F", "space_group": "P2_1/m", "property": "point defect", "of": {"defect": "N on O's site", "site": ["O", "2e", 0.0809, 0.25, 0.4732]}, "method": {"name": "r²SCAN supercell at one k-point, searched from several starting structures in PBEsol, corrected for its size, and set against HSE06's band edges", "program": "VASP 6.6.1, with our DFT code for the band edges and the permittivity, and pydefect 0.10.1 for the correction", "known_error": "Twenty-four acceptors' levels were 0.26 eV from measured ones on average, and mostly too deep; formation energies were 0.5 eV off for Schottky and Frenkel pairs, nearly all in halides, and a like calculation of neutral oxygen vacancies was 0.8 eV off."}, "notes": ["Charges from +1 to −1 were calculated, in a supercell of 48 atoms whose images lie 9.5 Å apart. There, at one mean-value k-point, away from Γ, VASP relaxed eleven defect structures with PBEsol, and then, with r²SCAN, the best at each charge that the defect held. A relaxation stops, often at its first step in the second functional, once it is predicted to gain under 4 meV more in the first or 8 meV in the second, and that gain is counted. One that runs out of steps may have up to 50 meV left. The size correction (after Kumagai and Oba) uses a static permittivity of 4.9 to 10.1 by axis. Of two sites it is on the one that is lowest at a charge of −1, by 0.01 eV in PBEsol. Its other charges were started only there, and on another site its levels may differ.", "F₂, N₂ and O₂ are taken as no richer than at 1000 K and 1 bar, and all else is at 0 K.", "The remaining notes are on the crystal's structure and ground state.", "The gap in r²SCAN is typically 20 to 30% too narrow, by our tests."], "caution": "Some of these results are doubtful; see the notes after them.", "values": {"host_band_gap_eV": 5.41, "stable_charges": [1, 0, -1], "transition_levels": [{"charges": "+1/0", "above_valence_band_eV": 1.84, "below_conduction_band_eV": 3.58}, {"charges": "0/-1", "above_valence_band_eV": 2.37, "below_conduction_band_eV": 3.04}], "formation_energy_with_fermi_level_at_valence_band_top_eV": {"+1": 2.41, "0": 4.25, "-1": 6.62}, "formation_energy_with_fermi_level_in_mid_gap_eV": 3.91, "growth_for_these_energies": {"favours_the_defect": "most", "chemical_potentials_from_elements_at_0_K_eV": {"N": -1.03, "O": -1.36}, "in_equilibrium_with": ["N₂ gas at 1000 K and 1 bar", "elemental Se", "solid LuF₃ (structure by analogy)", "solid Lu₃(SeO₃)₄F", "solid Lu₃O₂F₅ from the Materials Project"]}, "unpaired_electrons": {"+1": 0, "0": 1, "-1": 0}, "capture_of_a_carrier": {"charge_before": 0, "captures": "electron", "zero_phonon_line_eV": 3.04, "relaxation_energy_eV": 0.89, "mean_phonon_energy_meV": 62, "huang_rhys_factor": 14.3, "classical_barrier_to_nonradiative_capture_eV": 1.31, "emission_peak_if_radiative_eV": 2.16, "emission_width_at_300_K_eV": 0.6}}, "structure": {"cell": {"a": 4.304, "b": 6.89, "c": 6.485, "beta": 95.08}, "sites": [["Lu", "2e", 0.0382, 0.25, 0.129], ["Se", "2e", 0.8181, 0.25, 0.6472], ["O", "2e", 0.0809, 0.25, 0.4732], ["O", "4f", 0.0499, 0.5725, 0.1796], ["F", "2e", 0.5372, 0.25, 0.1368]], "relaxed_in": "r²SCAN", "starting_structure": "a calculated one from the Materials Project"}, "ground_state": {"method": "r²SCAN", "program": "our DFT code", "energy_above_hull_meV_per_atom": 2, "magnetic_order": "none"}, "notes_on_the_results": {"notes": ["Aligned by the mean electrostatic potential, HSE06's valence-band top lies 0.61 eV below r²SCAN's, and its conduction-band bottom 0.48 eV above r²SCAN's, whose gap is 4.32 eV with the supercell's settings. Unless it is said below, a deep level stays put while those edges move, so its depth changes by that edge's shift.", "At a charge of −1, it has 1 Se at 1.65 Å and 1 Lu at 2.19 Å, where O had 1 Se at 1.67 Å and 1 Lu at 2.22 Å. At a charge of 0, with one unpaired electron and 66% of the atoms' spin on one N, it has 1 Se at 1.69 Å and 1 Lu at 2.32 Å, where O had 1 Se at 1.67 Å and 1 Lu at 2.22 Å. At a charge of +1, it has 2 Se at 1.78 to 1.81 Å, where O had 1 Se at 1.67 Å and 1 Lu at 2.22 Å (of which 1 Lu is now 2.82 Å away), and lies 1.2 Å off the site, and one Se atom has moved 0.8 Å towards the defect's site.", "These energies put the crystal 2 meV per atom above its competing phases of other formulas, which is within the functional's error, so it is taken as level with them, which narrows the chemical potentials' range or fixes them.", "At a charge of 0 the defect can capture an electron from the conduction-band bottom, which frees 3.04 eV. The atoms then move, by 2.6 amu^½ Å in mass-weighted distance, and give 0.89 eV to phonons, so the emission peaks at 2.16 eV. Of that relaxation, 0.42 eV is the correction for the cell's size, mostly for the ions' polarisation beyond it. The motion and its forces are only those within the cell. By the forces that set off that motion, the phonons' mean energy is 62 meV, and so the Huang–Rhys factor is 14. That makes the band 0.55 eV wide at half its height in the cold, and 0.60 eV at 300 K. The two states' parabolas cross 1.3 eV up, which is the classical barrier to capture without light. Any error in HSE06's gap passes into these energies. Stiff modes rule the phonons' mean energy, so the Huang–Rhys factor is a lower bound. The electron is taken from its band's edge, though by this method it first traps itself in this crystal, by 1.26 eV, which would lower the zero-phonon line by as much. In our tests in GaN, this method's emission peaks were 0.15 to 0.9 eV too low.", "Only the nearest neighbours are listed, so longer bonds may be left out. HSE06 often makes so wide a gap too narrow, by a few tenths of an eV or, in the widest, by over 2 eV, so levels may lie further from one edge or both than is given, and one just inside the true gap may be missed. The edges' error also passes into the formation energies of charged states, and of those with a shallow or localised carrier.", "Another form of this crystal is 1 meV per atom lower, so this one may be unstable to a distortion that this supercell can't hold."]}, "run_times": {"this_property": ["Our DFT code, r²SCAN single point (12 atoms, 48 k-points): 7 s on 4 vCPUs (AMD EPYC).", "Our DFT code, HSE06 single point with band energies (12 atoms, 36 k-points, bands at 2 k-points): 46 s on 16 vCPUs (Intel Xeon).", "Our DFT code, r²SCAN single point with band energies (12 atoms, 112 k-points, bands at 4 k-points): 7 s on 4 vCPUs (AMD EPYC).", "Our DFT code, r²SCAN DFPT Γ-point phonons, permittivity and Born charges with their ground state (12 atoms, 48 k-points, further k-points of its own for the field's response): 30 s on 16 vCPUs (AMD EPYC).", "pydefect, finite-size charge corrections, 12 runs: 2 to 3 s each on 4 vCPUs, summing to 32 s.", "Its runs, timed or not, include those on the perfect crystal, and any on an element, but not those behind its hull of competing phases."]}}